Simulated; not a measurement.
{"formula": "ZnSe", "space_group": "F-43m", "property": "point defect", "of": {"defect": "Fe on Zn's site"}, "method": {"name": "HSE06 supercell at one k-point, with the atoms relaxed from where r²SCAN left them after a search in PBEsol, and corrected for its size, with r²SCAN's changes of energy in a larger supercell of 128 atoms", "program": "VASP 6.6.1, with our DFT code for the band gap and the permittivities, and pydefect 0.10.1 for the correction", "known_error": "Twelve levels of V to Ni in five semiconductors, none an oxide or halide, lay 0.2 eV too near the valence band on average and up to 0.75; those tests had no larger supercell and no relaxation in the hybrid. This method failed a later check on 3d metals on a host atom's site, though it would have passed without the cases in Ge. It missed 10 of 29 measured levels, and we allowed at most a fifth. With each missed one put at a band edge, it was off by 22% of the gap on average, and a guess of mid-gap by 22%. That leaves out 16 more, which it hadn't settled or hadn't been run for. Of the 14 in hosts other than Ge it missed 1, and was off by 9%, against that guess's 22%."}, "notes": ["Where Fe has a partly filled d or f shell, its levels are less sure, since its starting structures and spins come from semilocal functionals, and a hybrid too can misplace such a shell.", "An electron that might trap itself beside it wasn't sought. Only the nearest neighbours are listed, so longer bonds may be left out.", "The remaining notes are on the crystal's structure and ground state.", "The gap in r²SCAN is typically 20 to 30% too narrow, by our tests."], "caution": "Some of these results are doubtful; see the notes after them.", "structure": {"cell": {"a": 5.666}, "sites": [["Zn", "4a", 0, 0, 0], ["Se", "4c", 0.25, 0.25, 0.25]], "relaxed_in": "r²SCAN", "starting_structure": "a measured one from the Crystallography Open Database"}, "values": {"host_band_gap_eV": 2.42, "stable_charges": [1, 0], "transition_levels": [{"charges": "+1/0", "above_valence_band_eV": 0.33, "below_conduction_band_eV": 2.09}], "capture_of_a_carrier": {"charge_before": 1, "captures": "electron", "zero_phonon_line_eV": 2.09, "relaxation_energy_eV": 0.25, "mean_phonon_energy_meV": 25, "huang_rhys_factor": 10.1, "classical_barrier_to_nonradiative_capture_eV": 3.34, "emission_peak_if_radiative_eV": 1.84, "emission_width_at_300_K_eV": 0.28}}, "measured": ["Measured on ZnSe (F-43m): defect level above the valence band 1.25 eV (for Fe, single donor (0/+)).", "Measured on ZnSe (F-43m): defect level above the valence band 1.25 eV (for Fe, donor (0/+), substitutional on cation site)."], "ground_state": {"method": "r²SCAN", "program": "our DFT code", "energy_above_hull_meV_per_atom": 0, "magnetic_order": "none"}, "notes_on_the_results": {"notes": ["Charges from +2 to −2 were calculated, in a supercell of 54 atoms whose images lie 12.0 Å apart. There, at one mean-value k-point, away from Γ, VASP relaxed 25 defect structures with PBEsol, and then, with r²SCAN, the best at each charge that the defect held. A relaxation stops, often at its first step in the second functional, once it is predicted to gain under 4 meV more in the first or 8 meV in the second, and that gain is counted. One that runs out of steps may have up to 50 meV left. The size correction (after Kumagai and Oba) uses a static permittivity of 9.5.", "VASP then relaxed the perfect cell and five of the defect's structures in HSE06, on the same lattice. The perfect cell's atoms hardly moved. The valence-band top is the perfect cell's highest level, moved by r²SCAN's step from its k-point to the true top, and the gap of 2.4 eV is HSE06's by our DFT code.", "With r²SCAN, VASP also relaxed the states that are stable or nearly so in a larger supercell, of 128 atoms whose images lie 16.0 Å apart, and corrected them likewise. That changed their energies by −0.01 eV at +1, 0.00 eV at 0 and −0.01 eV at −1. HSE06 wasn't run in that cell, and its energies at those charges are given the same changes.", "As the Fermi level rises through the gap, the defect's charge goes from +1 to 0. (+1/0) lies 0.33 eV above the valence-band top and 2.09 eV below the conduction-band bottom. No negative state was found to be stable in the gap (though the crossing (0/−1) lies only 0.30 eV inside the conduction band).", "Counting from the valence-band top, the study from r²SCAN's energies, in the same gap, has (+1/0) at 0.76 eV; (0/−1) at 2.37 eV.", "At a charge of 0, with four unpaired electrons and 96% of the atoms' spin on one Fe, it has 4 Se at 2.47 Å, where Zn had 4 Se at 2.45 Å. At a charge of +1, with five unpaired electrons and 86% of the atoms' spin on one Fe, it has 4 Se at 2.43 Å, where Zn had 4 Se at 2.45 Å.", "The defect's own relaxation in HSE06 gained 0.01 eV at +2, 0.00 eV at +1, 0.01 eV at 0 and 0.00 eV at −1.", "At a charge of +1 the defect can capture an electron from the conduction-band bottom, which frees 2.09 eV. The atoms then move, by 1.6 amu^½ Å in mass-weighted distance, and give 0.25 eV to phonons, so the emission peaks at 1.84 eV. Of that relaxation, 0.09 eV is the correction for the cell's size, mostly for the ions' polarisation beyond it. The motion and its forces are only those within the cell. By the forces that set off that motion, the phonons' mean energy is 25 meV, and so the Huang–Rhys factor is 10. That makes the band 0.19 eV wide at half its height in the cold, and 0.28 eV at 300 K. The two states' parabolas cross 3.3 eV up, which is the classical barrier to capture without light. Any error in HSE06's gap passes into these energies. Stiff modes rule the phonons' mean energy, so the Huang–Rhys factor is a lower bound. This isn't the light of a transition within Fe's own d or f shells, which wasn't calculated. In our one test, HSE06 put the emission of C in GaN 0.6 eV too low.", "HSE06 often makes so wide a gap too narrow, by a few tenths of an eV or, in the widest, by over 2 eV, so levels may lie further from one edge or both than is given, and one just inside the true gap may be missed.", "The functionals r²SCAN, HSE06 and DD-RSH-CAM agree that this defect can turn positive (a donor level), but not on whether it can also turn negative (an acceptor level): in r²SCAN it is stable at a charge of +1, 0 and −1; in HSE06 and DD-RSH-CAM at +1 and 0. A level counts here however deep it is, and needn't dope the crystal. The one level that can be compared is (+1/0): r²SCAN, HSE06 and DD-RSH-CAM put it 31%, 14% and 20% of the way up their gaps, and differ by 17% of the gap. These results aren't independent: each hybrid starts from r²SCAN's structures and spins and tries no other charge, and r²SCAN takes HSE06's band edges.", "Across a series of dopants on Zn's site in this crystal, r²SCAN, HSE06 and DD-RSH-CAM mostly agree on the trend of the levels that all three give as values. Among 9 dopants, 42 pairs of those levels have the same charges and lie at least 5% of the gap apart in some functional, and all three put 40 of these pairs in the same order. That leaves out any level that one of them doesn't settle, on which they may agree less. On whether a dopant can turn positive, negative, both or neither anywhere in the gap, they agree for 8 of the 11 whose stable charges all three give."]}, "run_times": {"this_property": ["Our DFT code, r²SCAN single point (2 atoms, 6×6×6 k-mesh): 4 s on 4 vCPUs (Intel Xeon).", "Our DFT code, HSE06 single point (2 atoms, 6×6×6 k-mesh): 4 s on 16 vCPUs (Intel Xeon).", "Our DFT code, r²SCAN single point with band energies (2 atoms, 7×7×7 k-mesh, bands at 4 k-points): 4 s on 4 vCPUs (Intel Xeon).", "Our DFT code, r²SCAN DFPT Γ-point phonons, permittivity and Born charges with their ground state (2 atoms, 7×7×7 k-mesh, 10×10×10 k-mesh for the density and further k-points of its own for the field's response): 21 s on 4 vCPUs (Intel Xeon).", "pydefect, finite-size charge corrections, 33 runs: 2 to 3 s each on 4 vCPUs, summing to 74 s.", "Its runs, timed or not, include those on the perfect crystal, and the semilocal search for the defect's structures."]}}